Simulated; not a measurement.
{"formula": "LaAgSi2", "space_group": "Cmcm", "property": "optical response and colour of a metal", "method": {"name": "r²SCAN", "program": "dft", "known_error": "In our tests on 21 metals, its reflectance near 633 nm missed the measured one by 4 percentage points in the median, but by 19 to 28 in copper, TiN and AuAl₂, and in an earlier test by 38 in VN."}, "notes": ["The spectrum is that of independent particles, without local fields or spin–orbit coupling. The free electrons' damping isn't calculated, but taken as 0.1 eV. The transitions between bands are smeared by 0.1 eV, and their lifetimes, which would smooth peaks and dips, are left out.", "A reflectance is a flat surface's at normal incidence, and the colour is that of its mirror reflection in daylight. They and ε are means over polarisations. The film is free-standing and has that mean ε, and the sunlight is AM1.5G. The sphere is far smaller than the wavelength, and a value for a range is a mean over photon energy. The dip is the lowest clear local minimum from 390 to 750 nm, and its place is only rough.", "r²SCAN puts the filled d bands of Ag too high, so any transitions from them begin too low, in a true metal by some tenths of an eV. r²SCAN misplaces the f levels of La, so the transitions from or to them are unreliable.", "The lowest plasmon is taken as the first energy at which ε₁ rises through zero with an ε₂ under 2, or under 5 if that zero is sharp. The strongest peak of energy loss can lie far higher. Over 8 eV ε₁ often grazes zero, so the plasmon can be many eV wide, and another zero could have counted. Its energy hasn't been tested against measurement."], "values": {"unscreened_plasma_energy_of_free_electrons_eV": 3.71, "least_unscreened_plasma_energy_over_polarisations_eV": 3.39, "polarisation_of_plasmon_and_onset": "along c", "lowest_plasmon_eV": 14.06, "interband_onset_eV": null, "reflectance_percent": {"450 nm": 52, "550 nm": 47, "633 nm": 49, "650 nm": 50}, "permittivity_at_633_nm": {"ε1": 1.1, "ε2": 17}, "dip_in_reflectance": {"wavelength_nm": 530, "reflectance_percent": 47}, "interband_ε2": {"0.5 eV": 46, "0.75 eV": 40, "1 eV": 31, "1.25 eV": 21, "1.5 eV": 22, "2 eV": 17, "3 eV": 16, "5 eV": 7.6}, "colour_CIELAB": {"L*": 75, "a*": 3, "b*": -4, "C*": 4}, "sunlight_absorbed_by_an_opaque_piece_percent": 45, "daylight_through_a_10_nm_film_percent": 26, "width_of_hyperbolic_range_eV": 0.0, "absorption_of_a_small_sphere_in_water_um2_per_um3": {"400 to 700 nm": 14, "700 to 1350 nm": 6.3}, "mean_interband_ε2_from_800_to_2500_nm": 31}, "structure": {"cell": {"a": 4.354, "b": 17.527, "c": 4.292}, "sites": [["La", "4c", 0, 0.099, 0.25], ["Ag", "4c", 0, 0.7521, 0.25], ["Si", "4c", 0, 0.3342, 0.25], ["Si", "4c", 0, 0.4675, 0.25]], "relaxed_in": "r²SCAN", "starting_structure": "a calculated one from the Materials Project"}, "ground_state": {"method": "r²SCAN", "program": "dft", "energy_above_hull_meV_per_atom": 0, "magnetic_order": "none"}, "notes_on_the_results": {"notes": ["The free electrons' plasma energy is 3.71 eV (3.4 along a, 3.5 along b and 4.2 along c). The plasmon is given for light polarised along c, where the crystal conducts best. That polarisation's ε₁ first rises through zero at 1.38 eV, but with an ε₂ of 21 that is too damped to count as a plasmon. The lowest zero that is sharp, or has little loss, is the plasmon at 14.06 eV.", "For light polarised along c, the ε₂ of the transitions between bands is already over 1 at 0.3 eV, the lowest energy that is looked at, so no onset is given. A clear window, in which it stays under 1 just above the plasmon, is looked for only where the plasmon lies under 5 eV.", "At 633 nm, by axis, ε is 3.4 + 12i along a, −1.5 + 22i along b and 1.5 + 19i along c. Depending on the polarisation, it reflects 41% along a, 56% along b and 51% along c, a contrast of 16 points by the unrounded values.", "The absorption of a small sphere of it in water has no strong, clear peak between 0.5 and 5 eV, but rises to 66 μm² per μm³ by 5 eV. The sphere's plasmon needs ε₁ near −3.5 and a small ε₂.", "From 2.54 eV to 3.31 eV, ε₁ is negative for one polarisation and positive for another, and that is the widest of several such stretches. But to count as hyperbolic it has to be larger in size than ε₂ in both, and no such range is 0.05 eV wide. Within that stretch it comes nearest at 2.96 eV, where ε is 5.0 + 16i along a, −5.0 + 16i along b and −3.8 + 17i along c."]}, "run_times": {"this_property": ["r²SCAN single point with independent-particle optics (8 atoms, 384 k-points, 72 empty bands): 36 min on 4 vCPUs (AMD EPYC)."]}}